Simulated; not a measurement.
{"formula": "Ta2VTe6", "space_group": "C2/m", "property": "electric field gradients and quadrupole couplings", "method": {"name": "r²SCAN+rVV10", "program": "dft", "known_error": "In our tests on 74 crystals, none a known magnet or with a U, 83 quadrupole couplings lay typically 10% from the measured ones, but small ones can be far off, and in four salts with nearly degenerate d orbitals Fe's Mössbauer splittings were mostly 1.6 to 3 times too large."}, "notes": ["The gradients are for atoms at rest. Vzz is the tensor's principal value of largest size. A coupling is the size of eQVzz/h, for the isotope's tabulated quadrupole moment Q (Stone, IAEA, INDC(NDS)-0833, 2021). A site's number counts its element's sites in the structure's order.", "Spin–orbit coupling is left out, which can move the gradients at and beside Ta and Te. In our tests it moved some heavy elements' by next to nothing, and Bi's in Bi₂Se₃ by over half.", "The gradients are those of the magnetic state, whose order, uneven filling of the orbitals or slight distortion can give a site a gradient or an asymmetry that the structure's symmetry forbids. Where it makes a site's atoms differ, the largest is given. An NQR line leaves out the hyperfine field of that order, which would split it.", "The remaining notes are on the crystal's structure and ground state.", "r²SCAN+rVV10 can give a metal moments that are too large, or that the real one lacks, and can choose the wrong order."], "caution": "Some of these results are doubtful; see the notes after them.", "values": {"sites": {"Ta": {"Vzz_1e21_V_per_m2": -16.5, "asymmetry": 0.49, "isotope": "181Ta", "quadrupole_coupling_size_MHz": 1263, "highest_NQR_line_MHz": 264}, "V": {"Vzz_1e21_V_per_m2": 2.49, "asymmetry": 0.85, "Vzz_axis": "at 28° to its shortest bond (to Te)", "isotope": "51V", "quadrupole_coupling_size_MHz": 3.12, "highest_NQR_line_MHz": 0.617}, "Te1": {"Vzz_1e21_V_per_m2": -12.7, "asymmetry": 0.41}, "Te2": {"Vzz_1e21_V_per_m2": 11.5, "asymmetry": 0.78}, "Te3": {"Vzz_1e21_V_per_m2": -15.8, "asymmetry": 0.13}}}, "structure": {"cell": {"a": 14.99, "b": 3.727, "c": 9.431, "beta": 109.83}, "sites": [["Ta", "4i", 0.3489, 0, 0.7008], ["V", "2a", 0, 0, 0], ["Te", "4i", 0.0159, 0, 0.3028], ["Te", "4i", 0.3007, 0, 0.3724], ["Te", "4i", 0.3579, 0, 0.9858]], "relaxed_in": "r²SCAN+rVV10", "starting_structure": "a calculated one from the Open Quantum Materials Database"}, "ground_state": {"method": "r²SCAN+rVV10", "program": "dft", "energy_above_hull_meV_per_atom": 27, "magnetic_order": "antiferromagnetic"}, "notes_on_the_results": {"notes": ["By Löwdin's projections, V's d orbitals hold 3.91 electrons, and dxy + dx²−y² − (dxz + dyz)/2 − dz² is +0.11, with z along the axis of Vzz. These counts move charge from anions to cations, so they compare only between sites with like neighbours, and to about 0.03 electron. A positive imbalance makes Vzz more positive, but uneven p orbitals, which aren't counted, often outweigh it.", "At Ta, Te1, Te2 and Te3, a coarser mesh of k-points may change the gradient by up to a quarter, or by 0.04 × 10²¹ V/m² where it is small.", "Where the asymmetry is near 1, Vzz's sign and axis say little.", "The remaining notes are on the crystal's structure and ground state.", "Against the structure on which the magnetic orders were first compared, the lowest one's relaxation strains the crystal by up to 1.2% and shifts atoms by up to 0.12 Å."]}, "run_times": {"this_property": ["r²SCAN+rVV10 single point with electric field gradients, 2 runs (18 atoms, spin-polarised): 83 s (192 k-points) and 9.7 min (420 k-points) on 16 vCPUs (AMD EPYC).", "r²SCAN+rVV10 single point (18 atoms, 320 k-points, spin-polarised): 2.5 min on 16 vCPUs (AMD EPYC).", "Together these used 3.6 vCPU-hours."]}}